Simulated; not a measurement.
{"formula": "La2YRh9", "space_group": "R-3m", "property": "plasma frequency and Fermi velocity", "method": {"name": "r²SCAN", "program": "The DFT code and BoltzTraP2 26.3.1", "known_error": "In our tests on 28 metals, its plasma frequencies missed the measured ones by 13% in the median and were mostly too high, most of all in the magnets Fe and FeSn, at 1.7 and 2.6 times the measured."}, "notes": ["BoltzTraP2 interpolated the bands from 728 irreducible k-points. The sums over the Fermi surface are at 300 K, without spin–orbit coupling. The plasma frequency is Drude's, unscreened. All electrons are taken to have one mean free path λ, which isn't calculated. Correlations that make electrons heavier are left out."], "values": {"plasma_frequency_eV": 3.71, "rms_fermi_velocity_1e5_m_per_s": 3.05, "resistivity_times_mean_free_path_1e-16_ohm_m2": 11.9, "lowest_plasma_frequency_eV": 3.13, "highest_plasma_frequency_eV": 3.96, "resistivity_times_mean_free_path_along_best_axis_1e-16_ohm_m2": 11.0, "resistivity_times_mean_free_path_along_worst_axis_1e-16_ohm_m2": 14.3}, "structure": {"cell": {"a": 5.266, "c": 26.661}, "sites": [["La", "6c", 0, 0, 0.1383], ["Y", "3a", 0, 0, 0], ["Rh", "3b", 0, 0, 0.5], ["Rh", "6c", 0, 0, 0.3324], ["Rh", "18h", 0.1659, 0.8341, 0.4131]], "relaxed_in": "r²SCAN", "starting_structure": "a calculated one from the Alexandria database"}, "ground_state": {"method": "r²SCAN", "program": "dft", "energy_above_hull_meV_per_atom": 32, "magnetic_order": "none"}, "notes_on_the_results": {"notes": ["The plasma frequency is 3.96 eV in the ab plane and 3.13 along c, with a root mean square of 3.71. On their own k-mesh, these sums have 1.01 states per eV and atom at the Fermi level.", "The resistivity times λ is 11.0 × 10⁻¹⁶ Ω m² in the ab plane and 14.3 along c, with a harmonic mean of 11.9."]}, "run_times": {"this_property": ["r²SCAN single point with band energies (12 atoms, 256 k-points, bands at 48 k-points): 21 s on 4 vCPUs (AMD EPYC).", "r²SCAN single point with band energies, 6 runs (12 atoms, 256 k-points): from 10 s (bands at 132 k-points) to 32 s (bands at 320 k-points) on 16 vCPUs (AMD EPYC), summing to 2.4 min.", "BoltzTraP2, band interpolation and Boltzmann transport, 4 runs (12 atoms, 8 bands): from 3 s (48 irreducible k-points) to 6 s (728 irreducible k-points) on 4 vCPUs (AMD EPYC), summing to 17 s.", "Together these used 41 vCPU-minutes."]}}